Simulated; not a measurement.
{"formula": "C8H17N3O4S2", "space_group": "P2_1", "property": "electric field gradients and quadrupole couplings", "method": {"name": "r²SCAN+rVV10", "program": "dft", "known_error": "In our tests on 74 crystals, 83 quadrupole couplings of various elements lay typically 10% from the measured ones, and within 25% four times in five, though small ones can be far off."}, "notes": ["The gradients are for atoms at rest. Vzz is the tensor's principal value of largest size. A coupling is the size of eQVzz/h, for the isotope's tabulated quadrupole moment Q (Stone, IAEA, INDC(NDS)-0833, 2021). A site's number counts its element's sites in the structure's order.", "Our tests had no ²H, and no ¹⁴N in a molecule. Where water or a CH₃, NH₃ or NH₄ group turns, a measured coupling is an average, and can be far smaller.", "The remaining notes are on the crystal's structure and ground state.", "In a crystal of molecules, the gap in r²SCAN+rVV10 was typically 35 to 45% narrower than by G₀W₀ in our tests."], "structure": {"cell": {"a": 5.944, "b": 13.812, "c": 7.747, "beta": 106.34}, "sites": [["C", "2a", 0.0695, 0, 0.2561], ["C", "2a", 0.0895, 0.4592, 0.6398], ["C", "2a", 0.0996, 0.1989, 0.8953], ["C", "2a", 0.124, 0.3997, 0.1946], ["C", "2a", 0.1695, 0.4519, 0.059], ["C", "2a", 0.1962, 0.9015, 0.0328], ["C", "2a", 0.237, 0.8185, 0.7617], ["C", "2a", 0.4034, 0.6328, 0.4824], ["H", "2a", -0.0241, 0.1501, 0.9311], ["H", "2a", 0.0414, 0.0776, 0.2324], ["H", "2a", 0.0197, 0.2322, 0.7652], ["H", "2a", 0.0449, 0.494, 0.5082], ["H", "2a", 0.0641, 0.3813, 0.6202], ["H", "2a", 0.1185, 0.7714, 0.6658], ["H", "2a", 0.1596, 0.2542, 0.9982], ["H", "2a", 0.2529, 0.9884, 0.3281], ["H", "2a", 0.2333, 0.3806, 0.3265], ["H", "2a", 0.2735, 0.4739, 0.7081], ["H", "2a", 0.2146, 0.6375, 0.4232], ["H", "2a", 0.3115, 0.8718, 0.6899], ["H", "2a", 0.3255, 0.4886, 0.0492], ["H", "2a", 0.37, 0.8865, 0.1171], ["H", "2a", 0.3738, 0.776, 0.8529], ["H", "2a", 0.4481, 0.6405, 0.6283], ["H", "2a", 0.4706, 0.5647, 0.4458], ["O", "2a", 0.2098, 0.2228, 0.5049], ["O", "2a", 0.2717, 0.0519, 0.7611], ["O", "2a", 0.424, 0.8173, 0.4168], ["O", "2a", 0.477, 0.1072, 0.0663], ["N", "2a", 0.0335, 0.9523, 0.0811], ["N", "2a", 0.1045, 0.8686, 0.8665], ["N", "2a", 0.4913, 0.7088, 0.1861], ["S", "2a", 0.3497, 0.1331, 0.8826], ["S", "2a", 0.4575, 0.2275, 0.6024]], "relaxed_in": "r²SCAN+rVV10", "starting_structure": "a measured one from the Crystallography Open Database"}, "values": {"sites": {"C1": {"Vzz_1e21_V_per_m2": 4.13, "asymmetry": 0.16}, "C2": {"Vzz_1e21_V_per_m2": 1.07, "asymmetry": 0.22}, "C3": {"Vzz_1e21_V_per_m2": 1.82, "asymmetry": 0.06}, "C4": {"Vzz_1e21_V_per_m2": -2.58, "asymmetry": 0.38}, "C5": {"Vzz_1e21_V_per_m2": -2.59, "asymmetry": 0.44}, "C6": {"Vzz_1e21_V_per_m2": -1.99, "asymmetry": 0.14}, "C7": {"Vzz_1e21_V_per_m2": 4.36, "asymmetry": 0.07}, "C8": {"Vzz_1e21_V_per_m2": 1.94, "asymmetry": 0.11}, "H1": {"Vzz_1e21_V_per_m2": 2.81, "asymmetry": 0.02, "isotope": "2H", "quadrupole_coupling_size_MHz": 0.194, "highest_NQR_line_MHz": 0.146}, "H2": {"Vzz_1e21_V_per_m2": 2.7, "asymmetry": 0.07, "isotope": "2H", "quadrupole_coupling_size_MHz": 0.186, "highest_NQR_line_MHz": 0.143}, "H3": {"Vzz_1e21_V_per_m2": 2.77, "asymmetry": 0.0, "isotope": "2H", "quadrupole_coupling_size_MHz": 0.192, "highest_NQR_line_MHz": 0.144}, "H4": {"Vzz_1e21_V_per_m2": 2.75, "asymmetry": 0.03, "isotope": "2H", "quadrupole_coupling_size_MHz": 0.19, "highest_NQR_line_MHz": 0.144}, "H5": {"Vzz_1e21_V_per_m2": 2.77, "asymmetry": 0.03, "isotope": "2H", "quadrupole_coupling_size_MHz": 0.191, "highest_NQR_line_MHz": 0.145}, "H6": {"Vzz_1e21_V_per_m2": 2.68, "asymmetry": 0.09, "isotope": "2H", "quadrupole_coupling_size_MHz": 0.185, "highest_NQR_line_MHz": 0.143}, "H7": {"Vzz_1e21_V_per_m2": 2.81, "asymmetry": 0.04, "isotope": "2H", "quadrupole_coupling_size_MHz": 0.194, "highest_NQR_line_MHz": 0.147}, "H8": {"Vzz_1e21_V_per_m2": 2.74, "asymmetry": 0.1, "isotope": "2H", "quadrupole_coupling_size_MHz": 0.189, "highest_NQR_line_MHz": 0.147}, "H9": {"Vzz_1e21_V_per_m2": 2.84, "asymmetry": 0.09, "isotope": "2H", "quadrupole_coupling_size_MHz": 0.196, "highest_NQR_line_MHz": 0.152}, "H10": {"Vzz_1e21_V_per_m2": 2.8, "asymmetry": 0.03, "isotope": "2H", "quadrupole_coupling_size_MHz": 0.193, "highest_NQR_line_MHz": 0.146}, "H11": {"Vzz_1e21_V_per_m2": 2.81, "asymmetry": 0.04, "isotope": "2H", "quadrupole_coupling_size_MHz": 0.194, "highest_NQR_line_MHz": 0.147}, "H12": {"Vzz_1e21_V_per_m2": 2.75, "asymmetry": 0.06, "isotope": "2H", "quadrupole_coupling_size_MHz": 0.19, "highest_NQR_line_MHz": 0.145}, "H13": {"Vzz_1e21_V_per_m2": 2.84, "asymmetry": 0.08, "isotope": "2H", "quadrupole_coupling_size_MHz": 0.196, "highest_NQR_line_MHz": 0.151}, "H14": {"Vzz_1e21_V_per_m2": 2.87, "asymmetry": 0.11, "isotope": "2H", "quadrupole_coupling_size_MHz": 0.198, "highest_NQR_line_MHz": 0.154}, "H15": {"Vzz_1e21_V_per_m2": 2.74, "asymmetry": 0.09, "isotope": "2H", "quadrupole_coupling_size_MHz": 0.19, "highest_NQR_line_MHz": 0.146}, "H16": {"Vzz_1e21_V_per_m2": 2.68, "asymmetry": 0.03, "isotope": "2H", "quadrupole_coupling_size_MHz": 0.185, "highest_NQR_line_MHz": 0.14}, "H17": {"Vzz_1e21_V_per_m2": 2.78, "asymmetry": 0.02, "isotope": "2H", "quadrupole_coupling_size_MHz": 0.192, "highest_NQR_line_MHz": 0.145}, "O1": {"Vzz_1e21_V_per_m2": 12.1, "asymmetry": 0.05, "isotope": "17O", "quadrupole_coupling_size_MHz": 7.48, "highest_NQR_line_MHz": 2.24}, "O2": {"Vzz_1e21_V_per_m2": 12.0, "asymmetry": 0.05, "isotope": "17O", "quadrupole_coupling_size_MHz": 7.45, "highest_NQR_line_MHz": 2.23}, "O3": {"Vzz_1e21_V_per_m2": 12.4, "asymmetry": 0.07, "isotope": "17O", "quadrupole_coupling_size_MHz": 7.65, "highest_NQR_line_MHz": 2.29}, "O4": {"Vzz_1e21_V_per_m2": 12.4, "asymmetry": 0.05, "isotope": "17O", "quadrupole_coupling_size_MHz": 7.66, "highest_NQR_line_MHz": 2.3}, "N1": {"Vzz_1e21_V_per_m2": -3.98, "asymmetry": 0.12, "Vzz_axis": "at 88° to its shortest bond (to C)", "isotope": "14N", "quadrupole_coupling_size_MHz": 1.97, "highest_NQR_line_MHz": 1.53}, "N2": {"Vzz_1e21_V_per_m2": -4.16, "asymmetry": 0.1, "Vzz_axis": "at 86° to its shortest bond (to C)", "isotope": "14N", "quadrupole_coupling_size_MHz": 2.05, "highest_NQR_line_MHz": 1.59}, "N3": {"Vzz_1e21_V_per_m2": 8.34, "asymmetry": 0.63, "Vzz_axis": "at 30° to its shortest bond (to S)", "isotope": "14N", "quadrupole_coupling_size_MHz": 4.12, "highest_NQR_line_MHz": 3.74}, "S1": {"Vzz_1e21_V_per_m2": 2.18, "asymmetry": 0.69, "isotope": "33S", "quadrupole_coupling_size_MHz": 3.65, "highest_NQR_line_MHz": 1.96}, "S2": {"Vzz_1e21_V_per_m2": 2.45, "asymmetry": 0.65, "isotope": "33S", "quadrupole_coupling_size_MHz": 4.12, "highest_NQR_line_MHz": 2.2}}}, "ground_state": {"method": "r²SCAN+rVV10", "program": "dft", "energy_above_hull_meV_per_atom": 205, "magnetic_order": "none"}, "notes_on_the_results": {"notes": ["By Löwdin's projections, N1's p orbital along the axis of Vzz holds 1.43 electrons, and the two across it 1.20 each on average; N2's p orbital along the axis of Vzz holds 1.42 electrons, and the two across it 1.20 each on average; N3's p orbital along the axis of Vzz holds 1.16 electrons, and the two across it 1.62 each on average. These counts move charge from anions to cations, so they compare only between sites with like neighbours, and to about 0.03 electron. In our tests such counts followed large changes of a gradient, but not always those of about 10%.", "The remaining notes are on the crystal's structure and ground state.", "Its volume ends 5% smaller than in the measured structure from which it began. The calculation leaves out thermal and zero-point expansion."]}, "run_times": {"this_property": ["r²SCAN+rVV10 single point with electric field gradients (68 atoms, 72 k-points): 30 s on 16 vCPUs (Intel Xeon).", "r²SCAN+rVV10 single point (68 atoms, 72 k-points): 53 s on 16 vCPUs (Intel Xeon).", "Together these used 22 vCPU-minutes."]}}